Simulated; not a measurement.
{"formula": "FePd4Au3", "space_group": "P4/mmm", "property": "relaxed structure and formation energy", "method": {"name": "r²SCAN", "program": "dft", "known_error": "On magnetic metals in our tests, it missed measured formation enthalpies by 0.08 eV per atom and volumes by 2% on average. Its competing phases and elements may have used any of our builds. Put on one zero, their energies agreed within 0.13 meV per atom in nine of ten, but about one magnetic run in fifty ended in another state."}, "notes": ["A learned potential took the relaxation's first steps, and DFT finished it. No distortion of lower symmetry was looked for, except any that an order of spins or orbitals brings, so the crystal may be unstable against one.", "The values with spin–orbit coupling rest on a further run, with no atom moved and the spins started along c. All the others leave it out.", "The hull is built from a list of measured and predicted phases of these elements, in the same method. Most of those were relaxed by a learned potential and then loosely by DFT, which in a few left the potential's cell as it was.", "In our tests the cohesive energies of 22 transition metals missed by 0.4 eV per atom on average, and a compound carries its elements' errors in proportion.", "The states at the Fermi level are averaged over about 0.1 eV.", "A label such as Pd1 counts that element's sites, in the structure's order.", "The formation energy is relative to ferromagnetic bcc Fe, fcc Pd (ferromagnetic in r²SCAN, unlike the real metal; the moments lower that metal by about 10 meV per Pd atom) and fcc Au.", "r²SCAN puts the magnetic metals Cr, Fe and Co too low in energy beside many of their compounds, so one that has been made can seem unstable, most of all where that element is among its competing phases. In our tests, the formation energies of CoSb, Co₂P, Zr₂Co, HfCo₂, FeGe, FeSi and Cr₃Si lay about 0.1 to 0.2 eV per atom above measured ones, but those of Pt's alloys with Cr or Fe (CrPt₃, FePt, FePt₃ and Fe₃Pt) lay about as far below.", "r²SCAN can give a metal moments that are too large, or that the real one lacks, and can choose the wrong order."], "caution": "Some of these results are doubtful; see the notes after them.", "values": {"formation_energy_eV_per_atom": -0.129, "energy_above_hull_meV_per_atom": 10, "cohesive_energy_eV_per_atom": 4.05, "band_gap_eV": 0.0, "states_at_fermi_level_per_eV_per_atom": 0.48, "unenhanced_sommerfeld_coefficient_mJ_per_K2_per_mol_of_atoms": 1.13, "density_g_per_cm3": 14.24, "volume_Å3_per_atom": 15.64, "magnetic_order": "ferromagnetic", "kind_of_order_is_decided_in_this_method": false, "net_moment_μB_per_formula_unit": 3.97, "formation_energy_with_spin_orbit_eV_per_atom": -0.134, "band_gap_with_spin_orbit_eV": 0.0, "states_at_fermi_level_with_spin_orbit_per_eV_per_atom": 0.5, "dimensions_of_bonding": 3, "is_polar": false, "nearest_neighbours_Å": {"Fe–Pd": 2.59, "Pd–Au": 2.82}, "neighbours": {"Fe": "8 Pd at 2.59 Å and 4 Fe at 2.89 Å [distorted cuboctahedron]", "Pd1": "4 Fe at 2.59 Å, 4 Au at 2.87 Å and 4 Pd at 2.89 Å", "Pd2": "8 Au at 2.82 Å and 4 Pd at 2.89 Å [cuboctahedron]", "Au1": "8 Pd at 2.82 Å and 4 Au at 2.89 Å [cuboctahedron]", "Au2": "8 Pd (4 at 2.82 and 4 at 2.87 Å) and 4 Au at 2.89 Å [cuboctahedron]"}, "shortest_distances_of_other_pairs_Å": {"Fe–Au": 3.61}, "lowest_mixture_of_other_formulas": [{"formula": "FePd3Au2", "space_group": "Cmmm", "share_of_atoms": 0.75, "formation_energy_eV_per_atom": -0.146, "structure_is_by_analogy": true}, {"formula": "PdAu", "space_group": "I4_1/amd", "share_of_atoms": 0.25, "formation_energy_eV_per_atom": -0.111, "structure_is_from": "our own calculations"}], "energy_above_that_mixture_meV_per_atom": 8}, "structure": {"cell": {"a": 2.888, "c": 14.994}, "sites": [["Fe", "1a", 0, 0, 0], ["Pd", "2h", 0.5, 0.5, 0.1066], ["Pd", "2h", 0.5, 0.5, 0.3701], ["Au", "1b", 0, 0, 0.5], ["Au", "2g", 0, 0, 0.2409]], "relaxed_in": "r²SCAN", "before_relaxation": {"source": "a calculated one from the Alexandria database", "space_group": "P4/mmm", "cell": {"a": 2.842, "c": 15.846}, "sites": [["Fe", "1a", 0, 0, 0], ["Pd", "2h", 0.5, 0.5, 0.1081], ["Pd", "2h", 0.5, 0.5, 0.3702], ["Au", "1b", 0, 0, 0.5], ["Au", "2g", 0, 0, 0.2409]]}}, "notes_on_the_results": {"notes": ["The crystal lies 10 meV per atom above another structure of this formula, one built by analogy with a form of FePd₄Cu₃, in space group P4/mmm too but with its atoms arranged differently. That structure has a formation energy of −0.139 eV per atom and 15.6 Å³ per atom, and is listed with 8 atoms in its primitive cell. On its own mesh of k-points, that structure's gap is zero in r²SCAN.", "The magnetic order is undecided, since the lowest states are too close to rank with confidence."]}, "run_times": {"relaxation_and_ground_state": ["The learned potential PET-OMat, first guess at the structure, which DFT may not use (8 atoms): 8 s on 4 vCPUs (Intel Xeon).", "r²SCAN single point, 10 runs: from 10 s (8 atoms, 64 k-points, spin-polarised) to 39 s (8 atoms, 676 k-points, spin-polarised) on 4 vCPUs, summing to 4.3 min.", "r²SCAN single point, 7 runs (spin-polarised): from 14 s (16 atoms, 144 k-points, light settings) to 52 s (32 atoms, 108 k-points, light settings) on 16 vCPUs (AMD EPYC), summing to 3.5 min.", "r²SCAN relaxation, 2 runs (spin-polarised): 14 s (16 atoms, 162 k-points, 2 steps) and 18 s (8 atoms, 324 k-points, 6 steps) on 16 vCPUs (AMD EPYC).", "r²SCAN relaxation (16 atoms, 162 k-points, spin-polarised, 2 steps): 6.2 min on 16 vCPUs (AMD EPYC).", "r²SCAN single point, 2 runs (16 atoms, 338 k-points, spin-polarised): 12 min each on 16 vCPUs.", "r²SCAN single point with band energies (8 atoms, 676 k-points, bands at 175 k-points, spin-polarised): 14 s on 16 vCPUs (AMD EPYC).", "r²SCAN single point with density of states (8 atoms, 162 k-points, 1,296-point k-mesh for the density of states, spin-polarised): 15 s on 16 vCPUs (AMD EPYC).", "r²SCAN+SOC single point with density of states (8 atoms, 162 k-points, 1,296-point k-mesh for the density of states): 25 s on 16 vCPUs (AMD EPYC).", "Together these used 9.6 vCPU-hours."]}}